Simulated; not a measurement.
{"formula": "La6RhGe2", "space_group": "P-62m", "property": "relaxed structure and formation energy", "method": {"name": "r²SCAN", "program": "dft", "known_error": "On alloys and other crystals with few anions or none in our tests, it missed measured formation enthalpies by 0.05 eV per atom and volumes by 1.5% on average. Its competing phases and elements may have used any of our builds. Put on one zero, their energies agreed within 0.13 meV per atom in nine of ten, but about one magnetic run in fifty ended in another state."}, "notes": ["A learned potential took the relaxation's first steps, and DFT finished it. No distortion of lower symmetry was looked for, except any that an order of spins or orbitals brings, so the crystal may be unstable against one.", "The hull is built from a list of measured and predicted phases of these elements, in the same method. Most of those were relaxed by a learned potential and then loosely by DFT, which in a few left the potential's cell as it was.", "In our tests the cohesive energies of 22 transition metals missed by 0.4 eV per atom on average, and a compound carries its elements' errors in proportion.", "The states at the Fermi level are averaged over about 0.1 eV.", "A label such as La1 counts that element's sites, in the structure's order.", "The formation energy is relative to double hcp La, fcc Rh and diamond Ge.", "Our list of phases has no other structure of this formula, so none was compared."], "caution": "Some of these results are doubtful; see the notes after them.", "structure": {"cell": {"a": 8.144, "c": 4.499}, "sites": [["La", "3f", 0.4351, 0, 0], ["La", "3g", 0.7608, 0, 0.5], ["Rh", "1a", 0, 0, 0], ["Ge", "2d", "1/3", "2/3", 0.5]], "relaxed_in": "r²SCAN", "before_relaxation": {"source": "a calculated one from the Alexandria database", "space_group": "P-62m", "cell": {"a": 8.234, "c": 4.402}, "sites": [["La", "3f", 0.4247, 0, 0], ["La", "3g", 0.7549, 0, 0.5], ["Rh", "1a", 0, 0, 0], ["Ge", "2d", "1/3", "2/3", 0.5]]}}, "values": {"formation_energy_eV_per_atom": -0.675, "energy_above_hull_meV_per_atom": 55, "cohesive_energy_eV_per_atom": 4.76, "band_gap_eV": 0.0, "states_at_fermi_level_per_eV_per_atom": 1.11, "unenhanced_sommerfeld_coefficient_mJ_per_K2_per_mol_of_atoms": 2.62, "density_g_per_cm3": 6.95, "volume_Å3_per_atom": 28.71, "magnetic_order": "ferromagnetic", "kind_of_order_is_decided_in_this_method": false, "net_moment_μB_per_formula_unit": 0.7, "dimensions_of_bonding": 3, "is_polar": false, "nearest_neighbours_Å": {"La–Rh": 2.98, "La–Ge": 3.17}, "neighbours": {"La1": "4 Ge at 3.30 Å, 6 La (2 at 3.48 and 4 at 3.81 Å) and 1 Rh at 3.54 Å", "La2": "2 Rh at 2.98 Å, 2 Ge at 3.17 Å and 8 La (2 at 3.37, 2 at 3.48 and 4 at 3.81 Å)", "Rh": "9 La (6 at 2.98 and 3 at 3.54 Å)", "Ge": "9 La (3 at 3.17 and 6 at 3.30 Å) [tricapped trigonal prism]"}, "lowest_mixture_of_other_formulas": [{"formula": "La5RhGe2", "space_group": "Pnma", "share_of_atoms": 0.889, "formation_energy_eV_per_atom": -0.822, "structure_is_by_analogy": true}, {"formula": "La", "share_of_atoms": 0.111}], "energy_above_that_mixture_meV_per_atom": 55}, "notes_on_the_results": {"notes": ["The relaxed crystal is itself among the listed phases, one from Alexandria.", "The magnetic order is undecided, since the lowest states are too close to rank with confidence. DFT often gives a metal weak moments that the real one lacks, so this one's may not be real."]}, "run_times": {"relaxation_and_ground_state": ["The learned potential PET-MAD, first guess at the structure, which DFT may not use (9 atoms): 11 s on 4 vCPUs (AMD EPYC).", "r²SCAN single point, 11 runs (9 atoms): from 16 s (200 k-points, light settings) to 2.6 min (200 k-points, spin-polarised, light settings) on 4 vCPUs (AMD EPYC), summing to 11 min.", "r²SCAN relaxation, 2 runs (9 atoms, 225 k-points, spin-polarised, 7 steps): 46 to 73 s each on 16 vCPUs (AMD EPYC).", "r²SCAN single point with band energies (9 atoms, 396 k-points, bands at 98 k-points, spin-polarised): 43 s on 16 vCPUs (AMD EPYC).", "Together these used 90 vCPU-minutes."]}}